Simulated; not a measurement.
{"formula": "K2Zr3OF12", "space_group": "R-3m", "property": "electric field gradients and quadrupole couplings", "method": {"name": "r²SCAN", "program": "dft", "known_error": "In our tests on 74 crystals, 83 quadrupole couplings of various elements lay typically 10% from the measured ones, and within 25% four times in five, though small ones can be far off."}, "notes": ["The gradients are for atoms at rest. Vzz is the tensor's principal value of largest size. A coupling is the size of eQVzz/h, for the isotope's tabulated quadrupole moment Q (Stone, IAEA, INDC(NDS)-0833, 2021). A site's number counts its element's sites in the structure's order.", "The remaining notes are on the crystal's structure and ground state.", "The gap of a halide in r²SCAN is typically 25 to 35% too narrow, by our tests."], "structure": {"cell": {"a": 7.697, "c": 28.701}, "sites": [["K", "3a", 0, 0, 0], ["K", "3b", 0, 0, 0.5], ["K", "6c", 0, 0, 0.1371], ["Zr", "18h", 0.1513, 0.8487, 0.2707], ["O", "6c", 0, 0, 0.286], ["F", "18f", 0.349, 0, 0], ["F", "18h", 0.1118, 0.8882, 0.5914], ["F", "18h", 0.1442, 0.8558, 0.2016], ["F", "18h", 0.162, 0.838, 0.9228]], "relaxed_in": "r²SCAN", "starting_structure": "a measured one from the Crystallography Open Database"}, "values": {"sites": {"K1": {"Vzz_1e21_V_per_m2": 3.87, "asymmetry": 0.0, "Vzz_axis": "along c", "isotope": "39K", "quadrupole_coupling_size_MHz": 5.64, "highest_NQR_line_MHz": 2.82}, "K2": {"Vzz_1e21_V_per_m2": 1.69, "asymmetry": 0.0, "Vzz_axis": "along c", "isotope": "39K", "quadrupole_coupling_size_MHz": 2.46, "highest_NQR_line_MHz": 1.23}, "K3": {"Vzz_1e21_V_per_m2": -0.94, "asymmetry": 0.0, "Vzz_axis": "along c", "isotope": "39K", "quadrupole_coupling_size_MHz": 1.37, "highest_NQR_line_MHz": 0.684}, "Zr": {"Vzz_1e21_V_per_m2": -7.33, "asymmetry": 0.53, "isotope": "91Zr", "quadrupole_coupling_size_MHz": 31.2, "highest_NQR_line_MHz": 8.92}, "O": {"Vzz_1e21_V_per_m2": 0.096, "asymmetry": 0.0, "isotope": "17O", "quadrupole_coupling_size_MHz": 0.06, "highest_NQR_line_MHz": 0.018}, "F1": {"Vzz_1e21_V_per_m2": 6.07, "asymmetry": 0.35}, "F2": {"Vzz_1e21_V_per_m2": 8.6, "asymmetry": 0.37}, "F3": {"Vzz_1e21_V_per_m2": 4.31, "asymmetry": 0.72}, "F4": {"Vzz_1e21_V_per_m2": -5.92, "asymmetry": 0.64}}}, "ground_state": {"method": "r²SCAN", "program": "dft", "energy_above_hull_meV_per_atom": 0, "magnetic_order": "none"}, "run_times": {"this_property": ["r²SCAN single point with electric field gradients (36 atoms, 108 k-points): 13 s on 16 vCPUs (AMD EPYC)."]}}